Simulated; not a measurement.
{"property": "core-level binding energies and their shifts (XPS)", "surface": "α-cristobalite SiO₂(101) with 4.9 single silanols per nm²", "species": "TiI4 (titanium tetraiodide), adsorbed whole. Its Ti is bonded to 1 O of the surface. It accepts 1 hydrogen bond.", "structure_from": "r²SCAN+rVV10 in our DFT code relaxed it, after a search with a learned potential. It's the lowest structure found in which the adsorbate stays whole, and its reactions, which may lead lower, weren't searched for. In that functional it lies at -0.73 eV from the clean slab and the free adsorbate.", "series": ["Core levels after adsorption of compounds of Ti on α-cristobalite SiO₂(101) with 4.9 single silanols per nm², changing the ligands", "Core levels after adsorption of the compounds MI4 on α-cristobalite SiO₂(101) with 4.9 single silanols per nm², changing the central atom M", "Core levels after adsorption of TiI4 on hydroxylated crystalline oxides, changing the oxide", "Core levels after adsorption of TiI4 on hydroxylated SiO₂, changing its form and face", "Core levels after adsorption of TiI4 on the metals, nitrides and oxides that meet in selective deposition, changing the surface"], "slab": "The slab was cut from the bulk crystal, with two sheets of tetrahedra. Its lowest layers are held at the bulk's places, and their cut bonds are capped with H. Its top was annealed with the learned potential PET-MAD-S 1.6, and r²SCAN+rVV10 then chose among several forms. Here its cell has 64 O, 32 Si, 16 H, Ti and 4 I in all, on 1.63 nm², which makes 0.61 of the added species per nm².", "definition": "A binding energy is the energy that takes one electron out of that atom's core shell, with the other electrons relaxed and the nuclei held, as in the main line of an X-ray photoelectron spectrum (XPS). It counts from the clean face's vacuum level, with the substrate's own lines held where they are on the clean face, as spectra are aligned in practice. A measured spectrum counts from the sample's Fermi level, and so lies several eV lower, so it's the distances between the lines here, the substrate's included, that compare with one. A shift is this line less the other, so that a positive one is a higher binding energy. Its initial-state part is the change in the depth of the shell's Kohn–Sham level without a hole, and its final-state part is the rest, which is negative where the hole is better screened. Satellites, multiplets and vibrations are left out.", "method": "Plane-wave PAW DFT in VASP 6.6.1, in r²SCAN, HSE06 and PBEsol, all on that one structure, with a cutoff of 450 eV, real-space projectors, Gaussian smearing of 0.05 eV, the Γ point, and the Coulomb kernel cut off across the vacuum. The PAW files are O, Si_GW, H, Ti_sv and I. Each energy is the difference of two self-consistent total energies, with and without the hole (ΔSCF). The hole is spherical and has no spin, and the rest of the core is frozen. The runs have no spin. The electron leaves the slab. Our own classical correction turns the thin slab, with a hole in every cell, into a thick solid with one hole. It treats the hole as a charge in a layered dielectric (after Komsa and Pasquarello, Phys. Rev. Lett. 110, 095505, 2013), whose permittivity is the slab's own answer to a field in r²SCAN. With a hole the bands' fillings are held, with few or no empty bands, so VASP's warnings of too few bands and of their order are expected. The energy is minimised until a step gains under 3 meV, or for at most 16 steps (twice, if those still gain over 30), in PBEsol from the ground state's orbitals, and then in each other functional from the last one's. That aims at the state which grows out of the ground state, though where the hole pulls an empty level down, electrons can drift into it. Charges are Bader's, from critic2, and count the hole's own. They're only a rough guide to a shift, since a hole makes its atom's basin swell, and the border between two atoms of one element moves easily. So a species' gain of Bader electrons overstates what the hole draws from the slab, most of all where its atom is bonded to the surface. A bond here is a distance within about 0.4 Å of the sum of two covalent radii.", "scale": "The calculation gives only differences, so each functional is made to match one measured line of each element, which no shift depends on: Ti 2p3/2 at 453.8 eV from the Fermi level in titanium (as given by the X-Ray Data Booklet), with HSE06 made to match r²SCAN on TiCl4 gas instead; I 3d5/2 at 627.56 eV in HI gas (as given by Beach, 1985); O 1s at 539.9 eV in H2O gas (as given by Ozaki et al., 2016); Si 2p3/2 at 107.1 eV in SiH4 gas (our estimate from the 107.3 eV that Ozaki et al., 2016 give for Si 2p, which we take for the doublet's centre). ", "known_errors": "Our lab check was on OH, water and small molecules on oxides, half of them on TiO₂. r²SCAN missed 14 measured shifts between two lines of one element in one sample by 0.30 eV on average, or 11% of their mean size (HSE06 by 0.31 eV and PBEsol by 0.29 eV), and by 1.1 at most, and had the right sign in 14 of the 14 of 0.2 eV or more. It missed 4 distances between lines of unlike elements by 0.34 eV on average, or 0.16% (HSE06 by 0.26 eV and PBEsol by 0.53 eV), and by 0.5 at most. That met our own marks. It had no case like this one, with such a species on this sort of substrate, so these values' errors may be larger. A transition metal's own line in a compound is less sure: r²SCAN missed 6 measured shifts of Ti, Cr, Fe and Co between gases by 0.45 eV on average, or 18% (HSE06 by 0.30 eV). The scale of Ti is set in a metallic crystal, and carries over to other materials less well. On such scales r²SCAN's binding energies of gases were off from measurements by -0.1 to +0.1 eV for Sn, -1.2 to -0.3 eV for Ti, -1.1 to -0.3 eV for Cr, +0.3 to +0.4 eV for Fe and +0.2 to +0.9 eV for Co (at most 0.3%), and no other element was tested. A distance between such a line and another element's has that error too, and shifts between like compounds should be surer. On the molecules by which we chose the PAW files, r²SCAN's shifts differed on average from those of all-electron PySCF, whose whole core relaxes, by 0.09 eV for Ti (3%; 3 molecules; 0.10 eV in the final-state part alone), 0.05 eV for I (1%; 3 molecules; 0.32 eV in the final-state part alone), 0.03 eV for O (2%; 8 molecules; 0.05 eV in the final-state part alone) and 0.18 eV for Si (7%; 6 molecules; 0.11 eV in the final-state part alone). In tests on a few insulators and semiconductors, a line moved by 0.03 eV on average and 0.16 at most with the holes twice as far apart, at the same coverage (21 holes, in PBEsol); by 0.03 eV on average and 0.10 at most with a thicker slab (9 holes, in PBEsol); by 0.01 eV on average and 0.08 at most with a finer k-mesh (15 holes, in PBEsol); by 0.03 eV on average and 0.13 at most with a cutoff of 600 eV and exact projectors (9 holes, in r²SCAN). Between our thin slabs of one compound, the distance of the substrate's own lines from each other varies by up to about 0.4 eV (0.7 in SrTiO₃). No shift of a surface species from a free molecule was checked against measurements, and such a one also has the error of the face's vacuum level. The lines are for this coverage, and include the field of the species in the other cells. In three PBEsol tests outside metals, a quarter of the coverage moved a line by 0.14 to 0.37 eV, or 14 to 27% of the species' change to the vacuum level. A line also depends on its structure: bonds 0.02 Å shorter moved one molecule's Hf 4f by 0.22 eV.", "substrate": {"about": "Its own lines are of a hole on one atom near the clean slab's middle, which is only 4 Å under its outermost atoms, moved by their initial-state shifts to the mean of that element's atoms there.", "binding_energy_eV": {"Si 2p3/2": {"r²SCAN": 108.64, "HSE06": 108.69, "PBEsol": 108.4}, "O 1s": {"r²SCAN": 537.97, "HSE06": 537.95, "PBEsol": 537.94}}, "electronic_permittivity_in_the_slab's_middle_in_r²SCAN": 2.2, "change_of_the_vacuum_level_from_the_clean_face's_in_r²SCAN_eV": 0.26}, "lines": [{"line": "Ti 2p3/2", "atom": "Ti1", "which_is": "Ti in TiI4, bonded to 4 I, and to O of the surface", "atoms_like_it_with_itself": 1, "bond_lengths_ang": {"I": [2.58, 2.58, 2.61, 2.64], "surface O": [2.26]}, "height_over_the_clean_face's_outermost_heavy_atom_ang": 2.2, "binding_energy_eV": {"r²SCAN": 462.66, "HSE06": 462.61, "PBEsol": 462.3}, "shifts": [{"from": "free TiI4's Ti bonded to 4 I", "eV": {"r²SCAN": -0.49, "HSE06": -0.47, "PBEsol": -0.52}, "initial-state_part_in_r²SCAN_eV": 0.16, "final-state_part_in_r²SCAN_eV": -0.65}], "in_r²SCAN": {"bader_charge_without_and_with_the_hole_e": [1.72, 1.39], "species'_gain_of_bader_electrons_with_the_hole": 0.1, "correction_for_the_hole's_images_already_included_eV": 2.31}}, {"line": "I 3d5/2", "atom": "I2", "which_is": "I in TiI4, bonded to Ti", "atoms_like_it_with_itself": 4, "bond_lengths_ang": {"Ti": [2.58]}, "height_over_the_clean_face's_outermost_heavy_atom_ang": 1.8, "binding_energy_eV": {"r²SCAN": 625.12, "HSE06": 625.16, "PBEsol": 625.13}, "shifts": [{"from": "free TiI4's I bonded to Ti", "eV": {"r²SCAN": -1.03, "HSE06": -1.04, "PBEsol": -1.04}, "initial-state_part_in_r²SCAN_eV": -0.38, "final-state_part_in_r²SCAN_eV": -0.65}], "in_r²SCAN": {"bader_charge_without_and_with_the_hole_e": [-0.39, 0.15], "species'_gain_of_bader_electrons_with_the_hole": 0.08, "range_of_the_like_atoms'_initial-state_shifts_from_this_one_eV": [-0.07, 0.1], "correction_for_the_hole's_images_already_included_eV": 2.28}}, {"line": "O 1s", "atom": "O3", "which_is": "surface O bonded to H and Si, and to Ti of the species", "atoms_like_it_with_itself": 1, "bond_lengths_ang": {"H": [0.97], "Si": [1.66], "species Ti": [2.26]}, "height_over_the_clean_face's_outermost_heavy_atom_ang": 0.0, "binding_energy_eV": {"r²SCAN": 538.82, "HSE06": 538.85, "PBEsol": 538.71}, "shifts": [{"from": "the substrate's own line", "eV": {"r²SCAN": 0.85, "HSE06": 0.9, "PBEsol": 0.77}, "initial-state_part_in_r²SCAN_eV": 1.09, "final-state_part_in_r²SCAN_eV": -0.24}], "in_r²SCAN": {"bader_charge_without_and_with_the_hole_e": [-1.5, null], "correction_for_the_hole's_images_already_included_eV": 2.18}}], "agreement_of_the_functionals": {"shifts_whose_sign_they_agree_on": 3, "shifts_whose_sign_they_disagree_on": 0, "their_mean_span": "0.07 eV, or 8% of the shifts' mean size"}, "clean_face's_top_atoms'_binding_energies_in_r²SCAN_eV": ["O bonded to H and Si, 0.3 Å deep: 538.52", "O bonded to 2 Si, 1.3 Å deep: 538.13", "O bonded to 2 Si, 1.9 Å deep: 538.04", "O bonded to 2 Si, 2.9 Å deep: 537.98"], "structure": {"about": "In Å, with z along the outward normal. The atoms with lines are numbered, and the rest of the species and the slab's nearest atoms follow.", "cell_ang": [[12.857, 0.0, 0.0], [-2.052, 12.692, 0.0], [0.0, 0.0, 23.0]], "atoms": ["Ti1 0.00 0.00 0.00", "I2 2.49 -0.56 -0.38", "O3 -0.25 -0.55 -2.18", "I -0.74 2.39 -0.74", "I 0.14 0.49 2.53", "I -1.74 -1.97 0.25", "H -0.34 -1.51 -2.25", "Si -0.07 0.22 -3.65", "O 0.10 -0.95 -4.74", "O 1.20 1.20 -3.56", "O -1.41 1.04 -3.97", "H -3.45 -1.20 -1.79", "H -3.55 2.20 -1.72", "O 0.00 -3.78 -2.59", "H 0.87 -3.83 -2.17", "O 2.30 -2.12 -3.98", "O -3.81 -0.71 -2.54"]}, "run_times": ["the ground state of a slab in VASP, in PBEsol and then r²SCAN and then HSE06, with its answer to a field (117 atoms): 1,252 s on 16 vCPUs (Intel Xeon).", "a core hole of a slab in VASP, in PBEsol and then r²SCAN and then HSE06, 3 runs (117 atoms): 942 to 1,080 s each on 16 vCPUs (AMD EPYC, Intel Xeon)."]}